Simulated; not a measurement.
{"formula": "Li2TeO4", "space_group": "P4_122", "property": "effective masses", "method": {"name": "r²SCAN without spin–orbit coupling or phonons, as the bare bands' conductivity masses, averaged over each edge's carriers at 300 K", "program": "The DFT code and BoltzTraP2 26.3.1", "known_error": "We have no test on bands as narrow as its holes', whose masses depend strongly on the functional, and whose real carriers often hop as small polarons, while in our tests the electrons' masses of 12 semiconductors were 8% off HSE06's."}, "notes": ["A carrier's mass is the harmonic mean over directions.", "The distance to the next band is the least at one k-point, among the states within 0.1 eV of the edge.", "Coordinates of k are in the reciprocal axes of the conventional cell.", "The remaining notes are on the crystal's structure and ground state.", "The gap in r²SCAN is typically 20 to 30% too narrow, by our tests."], "values": {"electron_mass_mₑ": 0.65, "electron_density_of_states_mass_mₑ": 0.63, "effective_density_of_conduction_states_at_300_K_per_cm3": 1.3e+19, "conduction_bottom_at": "Γ", "distance_to_the_next_conduction_band_eV": 0.96, "hole_mass_mₑ": 8.3, "hole_masses_by_direction_mₑ": {"in the ab plane": 6.2, "along c": 27}, "hole_density_of_states_mass_mₑ": 10, "effective_density_of_valence_states_at_300_K_per_cm3": 8.4e+20, "valence_top_at": "near k = (0, 0, 0.36)", "distance_to_the_next_valence_band_eV": 0.0}, "structure": {"cell": {"a": 6.036, "c": 8.305}, "sites": [["Li", "4a", 0, 0.2076, 0], ["Li", "4c", 0.2455, 0.2455, 0.375], ["Te", "4b", 0.5, 0.2299, 0], ["O", "8d", 0.0309, 0.2683, 0.7446], ["O", "8d", 0.2751, 0.4808, 0.9841]], "relaxed_in": "r²SCAN", "starting_structure": "a calculated one from the Materials Project"}, "ground_state": {"method": "r²SCAN", "program": "dft", "energy_above_hull_meV_per_atom": 0, "magnetic_order": "none"}, "notes_on_the_results": {"notes": ["The valence band comes within 0.02 eV of its top at Γ too."]}, "run_times": {"this_property": ["r²SCAN single point with band energies, 5 runs (28 atoms, 36 k-points): from 11 s (bands at 30 k-points) to 41 s (bands at 320 k-points) on 16 vCPUs (AMD EPYC), summing to 2.0 min.", "r²SCAN single point with band energies (28 atoms, 36 k-points, bands at 1 k-point): 13 s on 4 vCPUs (AMD EPYC).", "BoltzTraP2, band interpolation and Boltzmann transport (28 atoms, 10 bands, 159 irreducible k-points): 5 s on 4 vCPUs (Intel Xeon).", "Together these used 34 vCPU-minutes."]}}